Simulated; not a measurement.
{"material": "amorphous SiO₂/largely crystalline HfO₂ with an oxide layer of 50% Po and 50% Ti", "family": "dipole layers between amorphous silica and largely crystalline hafnia", "design": {"dopant": "Po", "codopant": "Ti", "share": 50}, "added_cations_1e14_per_cm2": {"Po": 3.63, "Ti": 3.63}, "method": "Learned potentials made this structure. NEP89 quenched the two films, and PET-MAD relaxed them, and then, with every mass set to 25 u, melted the middle of the stack at 5000 K, held it at 3200 K for 4.5 ps, cooled it to 1400 K in 9 ps and then to 100 K, and relaxed it. r²SCAN at 500 eV (PAW, Γ point, dipole correction) then relaxed it for up to 12 steps, towards 0.12 eV/Å. Atoms tagged 0 stayed where the potentials put them, and those tagged 2 moved as one body. The undoped stacks' and crystalline oxides' values were calculated beforehand in the DFT code, with the same PAW files. A threshold shift is the vacuum step of a blank, which is the same stack with a layer of HfO₂, less this stack's.", "check_against_measurements": "This method missed its check: for six elements, differences between mean shifts were 0.32 V off, where 0.25 was allowed and predicting no change gives 0.44. That supports a large change's direction, and not its size. The other quantities are unchecked. No measured shift was compared for Po. Measured with Ti alone, in other stacks: about +0.25 V for 1 nm of its oxide (Maeng et al., Applied Physics Letters 96, 082905, 2010).", "limits": "There is no silicon channel, gate metal or fixed charge, and the layer was put at the interface by hand. The potentials have no explicit long-range electrostatics. PET-MAD's energies favour large dipoles more than r²SCAN's do, so it probably exaggerates differences between layers. The slab's free faces can set its gap. The melt's height is fixed by an assumed volume for each oxide, which the added thickness mostly repeats.", "note": "This is one small glass. Its step scatters from glass to glass by 0.6 to 1.2 V, depending on the layer, so only the mean of many is a prediction. A state's shares are as the DFT code divides it among the atoms, and another division would give other shares.", "zero_of_the_shifts": "The blank only adds HfO₂ to HfO₂, which should shift nothing, yet its vacuum step lies 0.26 ± 0.05 V from that of the stack with no layer, for an unknown cause. So the zero of these shifts is unsure by about that much, and those from the blank were mostly more negative than the measured ones.", "threshold_shift_of_all_cells_V": {"mean": -0.823, "standard_error": 0.069, "cells": 125, "mean_from_the_stack_with_no_layer": -0.55}, "r2SCAN": {"vacuum_step_hafnia_less_silica_eV": -1.51, "slab_gap_eV": 2.596, "highest_filled_state_shares": {"O": 0.95, "Si": 0.0, "Hf": 0.04, "Ti": 0.0, "Po": 0.0}, "lowest_empty_state_shares": {"O": 0.46, "Si": 0.0, "Hf": 0.07, "Ti": 0.01, "Po": 0.46}, "threshold_shift_V": 0.512, "largest_force_left_eV_per_angstrom": 0.102, "dopants": {"Po": {"effective_coordination_number": 3.84, "oxygen_bond_angstrom": 2.11, "share_of_its_oxygens_on_Si": 0.44, "share_of_its_oxygens_on_Hf": 0.5}, "Ti": {"effective_coordination_number": 3.72, "oxygen_bond_angstrom": 1.821, "share_of_its_oxygens_on_Si": 0.29, "share_of_its_oxygens_on_Hf": 0.57}}, "Si_O_Si_bridges": 40, "oxygens_on_one_Si": 16, "O_O_bonds": 0}, "structure_from_the_learned_potentials": {"cell_angstrom": [10.5, 10.5, 30.0], "elements": "O O Si Si Si Si O Si O O O Si O O O O O O O O Si Si Si Si O O O O O O O Si O O O O O O Si O Si O O O Si Si Si Si O O Si Si Si O O O Si O O O O O O Si Si Si O O O O O O Hf O O O Hf O Hf O O Hf Hf O Hf O O O O Hf O Hf Hf O O O O O O O O O O O O O O O O Hf O O Hf Hf O Hf O O O O Hf Hf Hf O Hf Hf Hf Hf O O O O O O Hf O O O O Hf Hf O O Hf Ti O O O O O O Ti O Ti O O Ti Po O Po O O O Po Po O O O", "tags": "010000111110011101010010010000100010011011011011111011111011000100110000112111222221222122211122112221212111111212222112121212211211222112112121111111111111111111111111", "positions_angstrom": [[1.488, 1.186, 7.275], [3.702, 1.397, 10.338], [5.208, 3.607, 6.619], [2.001, 6.512, 8.84], [0.108, 1.765, 7.969], [2.524, 10.424, 7.049], [0.553, 3.925, 11.474], [7.286, 2.624, 10.759], [3.095, 5.171, 12.753], [1.494, 10.284, 14.76], [5.661, 4.253, 12.921], [10.142, 4.735, 8.269], [2.964, 9.984, 8.568], [9.547, 10.05, 10.678], [4.73, 9.468, 10.437], [5.928, 2.165, 11.48], [0.076, 7.246, 5.475], [0.562, 1.139, 12.217], [6.92, 10.474, 6.488], [5.674, 8.658, 12.996], [5.449, 0.636, 6.821], [6.545, 5.991, 6.761], [4.559, 5.072, 12.047], [3.738, 6.014, 6.484], [5.057, 3.62, 8.235], [6.903, 3.947, 9.968], [7.717, 6.801, 6.005], [5.443, 2.107, 6.142], [2.614, 6.814, 5.651], [1.752, 9.341, 6.117], [2.209, 7.166, 10.294], [5.653, 4.68, 9.299], [9.348, 0.839, 7.46], [1.266, 7.563, 7.844], [7.1, 9.893, 11.305], [9.539, 5.99, 7.449], [3.376, 6.123, 8.069], [5.782, 8.13, 20.687], [9.506, 4.324, 11.217], [9.103, 8.836, 6.59], [2.753, 10.092, 15.776], [0.421, 1.436, 9.559], [10.342, 3.314, 7.489], [8.544, 3.074, 11.681], [7.815, 5.779, 17.168], [9.23, 7.217, 6.405], [4.393, 1.735, 11.784], [5.582, 9.744, 11.802], [4.508, 4.735, 10.449], [9.296, 4.493, 9.613], [0.444, 0.351, 10.798], [4.172, 0.146, 9.446], [4.467, 7.535, 13.124], [9.152, 5.673, 12.039], [0.531, 7.692, 12.305], [1.576, 9.667, 10.916], [1.87, 8.179, 11.523], [7.96, 9.428, 8.685], [3.335, 2.584, 12.604], [7.805, 1.391, 9.821], [6.523, 4.466, 6.193], [3.907, 4.44, 6.056], [3.986, 0.092, 6.302], [8.071, 10.304, 10.084], [1.427, 7.761, 6.227], [8.323, 10.082, 7.258], [5.065, 6.59, 11.975], [3.069, 8.168, 12.608], [5.176, 6.732, 6.294], [1.083, 5.178, 8.88], [6.45, 5.825, 8.411], [5.37, 0.556, 8.441], [7.333, 1.709, 20.385], [2.483, 2.986, 19.844], [7.483, 4.304, 22.702], [0.546, 0.352, 18.906], [9.268, 9.781, 18.758], [9.184, 5.794, 20.95], [7.484, 8.085, 24.081], [0.488, 6.838, 22.5], [3.983, 4.31, 22.712], [5.734, 5.42, 22.986], [3.982, 8.088, 24.087], [9.604, 8.105, 20.06], [5.734, 0.176, 22.994], [0.484, 4.309, 22.712], [9.233, 1.539, 24.474], [3.318, 1.023, 16.248], [2.232, 1.544, 24.481], [3.983, 2.84, 24.105], [5.734, 1.541, 24.472], [0.484, 6.586, 20.322], [7.696, 7.238, 20.406], [2.349, 5.645, 20.812], [2.234, 9.236, 24.518], [2.233, 3.988, 24.525], [9.692, 2.696, 16.662], [0.366, 4.98, 14.127], [9.23, 3.984, 24.523], [0.486, 9.563, 22.702], [3.976, 1.591, 22.518], [5.502, 9.74, 17.164], [2.232, 6.794, 24.465], [8.902, 0.396, 20.62], [7.482, 1.586, 22.516], [6.841, 4.429, 17.181], [6.491, 1.104, 18.665], [3.924, 9.252, 15.046], [5.736, 5.661, 20.81], [2.354, 4.612, 18.594], [0.452, 4.418, 19.426], [3.971, 6.839, 22.501], [4.96, 1.45, 17.255], [0.485, 8.086, 24.086], [5.736, 9.232, 24.513], [2.234, 0.182, 22.999], [7.484, 9.559, 22.695], [3.921, 0.563, 18.884], [7.471, 8.842, 19.014], [3.982, 9.563, 22.702], [5.647, 9.614, 19.268], [0.483, 2.839, 24.106], [3.972, 1.846, 20.454], [9.235, 6.789, 24.453], [2.263, 9.763, 19.298], [9.233, 5.42, 22.985], [2.233, 5.426, 22.99], [3.969, 7.045, 20.405], [5.657, 0.397, 20.928], [5.736, 3.986, 24.524], [5.7, 3.055, 20.408], [2.453, 0.434, 20.922], [5.732, 6.792, 24.452], [0.485, 1.591, 22.519], [7.483, 2.837, 24.102], [1.94, 8.165, 20.44], [8.694, 3.033, 19.817], [9.232, 9.229, 24.511], [4.12, 5.715, 18.787], [5.774, 4.583, 19.049], [9.235, 0.176, 22.995], [9.977, 8.473, 17.385], [7.482, 6.832, 22.498], [1.736, 3.744, 12.964], [0.962, 7.712, 16.901], [4.46, 3.241, 18.035], [4.737, 0.378, 12.594], [8.523, 0.368, 17.177], [4.779, 6.932, 14.627], [7.474, 6.039, 18.776], [1.574, 4.21, 16.801], [8.371, 1.631, 15.96], [9.336, 5.471, 16.664], [0.378, 1.004, 14.032], [9.164, 0.803, 14.533], [6.341, 1.918, 15.781], [0.022, 4.106, 15.942], [0.161, 2.473, 20.109], [3.952, 8.532, 19.038], [5.872, 8.586, 15.502], [1.367, 6.524, 18.328], [2.153, 9.231, 17.089], [0.898, 7.275, 15.199], [9.924, 6.734, 13.687], [6.166, 3.947, 14.964], [0.91, 2.658, 14.536], [7.11, 6.91, 16.246], [8.055, 3.572, 14.709]]}, "structure_after_r2SCAN": {"cell_angstrom": [10.5, 10.5, 30.0], "elements": "O O Si Si Si Si O Si O O O Si O O O O O O O O Si Si Si Si O O O O O O O Si O O O O O O Si O Si O O O Si Si Si Si O O Si Si Si O O O Si O O O O O O Si Si Si O O O O O O Hf O O O Hf O Hf O O Hf Hf O Hf O O O O Hf O Hf Hf O O O O O O O O O O O O O O O O Hf O O Hf Hf O Hf O O O O Hf Hf Hf O Hf Hf Hf Hf O O O O O O Hf O O O O Hf Hf O O Hf Ti O O O O O O Ti O Ti O O Ti Po O Po O O O Po Po O O O", "tags": "010000111110011101010010010000100010011011011011111011111011000100110000112111222221222122211122112221212111111212222112121212211211222112112121111111111111111111111111", "positions_angstrom": [[1.488, 1.186, 7.275], [3.703, 1.416, 10.318], [5.208, 3.607, 6.619], [2.001, 6.512, 8.84], [0.108, 1.765, 7.969], [2.524, 10.424, 7.049], [0.523, 4.057, 11.521], [7.283, 2.638, 10.77], [3.132, 5.312, 12.782], [1.375, 10.527, 14.719], [5.642, 4.296, 12.922], [10.142, 4.735, 8.269], [2.964, 9.984, 8.568], [9.533, 10.064, 10.686], [4.706, 9.488, 10.463], [5.915, 2.196, 11.482], [0.076, 7.246, 5.475], [0.496, 1.22, 12.192], [6.92, 10.474, 6.488], [5.618, 8.765, 13.029], [5.449, 0.636, 6.821], [6.545, 5.991, 6.761], [4.578, 5.15, 12.044], [3.738, 6.014, 6.484], [5.057, 3.62, 8.235], [6.9, 3.96, 9.979], [7.717, 6.801, 6.005], [5.443, 2.107, 6.142], [2.614, 6.814, 5.651], [1.752, 9.341, 6.117], [2.227, 7.197, 10.28], [5.653, 4.68, 9.299], [9.348, 0.839, 7.46], [1.266, 7.563, 7.844], [7.079, 9.914, 11.311], [9.539, 5.99, 7.449], [3.376, 6.123, 8.069], [5.58, 8.602, 20.665], [9.462, 4.377, 11.216], [9.103, 8.836, 6.59], [2.624, 10.376, 15.748], [0.406, 1.463, 9.559], [10.342, 3.314, 7.489], [8.537, 3.101, 11.694], [7.714, 6.176, 17.157], [9.23, 7.217, 6.405], [4.363, 1.808, 11.761], [5.552, 9.823, 11.809], [4.518, 4.808, 10.452], [9.29, 4.492, 9.607], [0.42, 0.389, 10.796], [4.172, 0.146, 9.446], [4.442, 7.599, 13.13], [9.036, 5.73, 11.999], [0.502, 7.725, 12.216], [1.573, 9.729, 10.916], [1.863, 8.227, 11.486], [7.96, 9.428, 8.685], [3.299, 2.707, 12.528], [7.793, 1.402, 9.83], [6.523, 4.466, 6.193], [3.907, 4.44, 6.056], [3.986, 0.092, 6.302], [8.058, 10.313, 10.08], [1.427, 7.761, 6.227], [8.323, 10.082, 7.258], [5.118, 6.664, 12.012], [3.052, 8.22, 12.588], [5.176, 6.732, 6.294], [1.083, 5.178, 8.88], [6.45, 5.825, 8.411], [5.37, 0.556, 8.441], [7.144, 2.173, 20.349], [2.322, 3.418, 19.746], [7.277, 4.799, 22.654], [0.362, 0.797, 18.866], [9.088, 10.211, 18.774], [8.982, 6.253, 20.897], [7.278, 8.58, 24.033], [0.282, 7.334, 22.451], [3.777, 4.805, 22.663], [5.528, 5.916, 22.937], [3.776, 8.583, 24.038], [9.414, 8.573, 20.061], [5.528, 0.672, 22.945], [0.278, 4.804, 22.663], [9.027, 2.034, 24.425], [3.274, 1.305, 16.106], [2.026, 2.039, 24.433], [3.777, 3.335, 24.057], [5.528, 2.036, 24.423], [0.28, 7.055, 20.29], [7.485, 7.681, 20.374], [2.157, 6.11, 20.749], [2.028, 9.731, 24.47], [2.027, 4.484, 24.476], [9.639, 3.016, 16.688], [0.364, 5.224, 14.114], [9.024, 4.48, 24.475], [0.28, 10.058, 22.653], [3.77, 2.086, 22.47], [5.428, 10.142, 17.1], [2.026, 7.289, 24.416], [8.718, 0.863, 20.596], [7.276, 2.082, 22.468], [6.738, 4.833, 17.14], [6.338, 1.533, 18.624], [3.734, 9.384, 15.118], [5.556, 6.134, 20.739], [2.153, 5.089, 18.587], [0.272, 4.85, 19.423], [3.765, 7.334, 22.452], [4.851, 1.851, 17.18], [0.279, 8.581, 24.038], [5.53, 9.727, 24.465], [2.027, 0.677, 22.95], [7.278, 10.054, 22.646], [3.758, 1.013, 18.807], [7.291, 9.269, 18.987], [3.776, 10.058, 22.653], [5.477, 10.054, 19.221], [0.277, 3.334, 24.057], [3.798, 2.279, 20.404], [9.029, 7.284, 24.405], [2.093, 10.215, 19.235], [9.027, 5.915, 22.937], [2.027, 5.921, 22.942], [3.789, 7.505, 20.353], [5.457, 0.87, 20.872], [5.53, 4.481, 24.476], [5.519, 3.522, 20.335], [2.263, 0.914, 20.853], [5.526, 7.287, 24.403], [0.279, 2.086, 22.47], [7.277, 3.332, 24.053], [1.76, 8.63, 20.377], [8.542, 3.449, 19.766], [9.026, 9.725, 24.463], [3.94, 6.155, 18.734], [5.598, 5.028, 18.976], [9.029, 0.671, 22.946], [9.776, 8.901, 17.39], [7.276, 7.328, 22.449], [1.741, 3.905, 12.972], [0.729, 8.118, 16.856], [4.384, 3.66, 17.899], [4.7, 0.459, 12.6], [8.342, 0.765, 17.16], [4.742, 7.096, 14.658], [7.296, 6.483, 18.728], [1.43, 4.619, 16.782], [8.296, 2.001, 15.943], [9.238, 5.834, 16.681], [0.257, 1.239, 13.995], [9.03, 1.121, 14.528], [6.262, 2.346, 15.709], [-0.117, 4.46, 15.934], [-0.01, 2.895, 20.062], [3.787, 8.973, 18.97], [5.711, 8.886, 15.484], [1.156, 6.966, 18.294], [1.951, 9.631, 17.082], [0.592, 7.634, 15.17], [9.827, 6.87, 13.568], [6.182, 4.334, 14.947], [0.873, 2.858, 14.505], [7.076, 7.31, 16.188], [8.089, 4.04, 14.717]]}, "run_times": ["melt and quench of 2 cells with the learned potential PET-MAD, 64 runs (168 atoms): 2,137 to 4,847 s each on 4 vCPUs (AMD EPYC, Intel Xeon).", "r²SCAN relaxation, 127 runs (168 atoms): 443 to 2,405 s each on 16 vCPUs (AMD EPYC, Intel Xeon).", "HSE06 single point, 4 runs (168 atoms): 873 to 1,854 s each on 16 vCPUs (AMD EPYC, Intel Xeon)."]}